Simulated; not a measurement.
{"property": "adsorption energy", "adsorbate": "SiMe2(NMe2)2", "adsorbate_name": "bis(dimethylamino)dimethylsilane", "adsorbate_formula": "C6H18N2Si", "surface": "bare wurtzite ZnO(10-10)", "series": ["Adsorption of SiMe2(NMe2)2 on bare oxides, changing the oxide", "Adsorption of SiMe2(NMe2)2 on wurtzite ZnO(10-10), changing how the surface is ended"], "definition": "The energy of the slab with one adsorbate, less those of the relaxed clean slab and the free adsorbate, so that a negative one means binding. It has no zero-point, thermal or spin–orbit term.", "method": "Plane-wave PAW DFT, with a dipole correction and Gaussian smearing of 0.01 eV, extrapolated to none. r²SCAN+rVV10 relaxed the slabs at a cutoff of 570 eV with the Γ point. rev-vdW-DF2, RPBE-D3, HSE06-D3 and ωB97M-V are self-consistent single points on those structures, at 510 eV (570 for ωB97M-V). D3 is the dftd3 library's, with zero damping for RPBE and Becke–Johnson damping for HSE06. The free adsorbate is in a box, at Γ, relaxed from a conformer that the learned potential OrbMol chose. The DFT code's cutoffs are the middle of a smooth edge, and its single points have its search for lower electronic states. The slab's runs have no spin, and that with the adsorbate was tested for a magnetic state.", "slab": "The slab was cut from the bulk crystal, with 4 bilayers, of which the lowest 2 are held. Its back is bare and relaxed. Its cell has 64 Zn and 64 O, and one adsorbate on one side, which is 0.75 per nm².", "search": "The learned potential PET-MAD with D3 and another learned potential proposed poses from 240 starts and 48 further moves. DFT took a few steps in 9 trials, and went on to relax 3. The search was for the whole molecule, and didn't look for its reactions, whose products may lie much lower. Starts were put in contact, so a barrier may lie between the gas and a structure here.", "known_errors": "Against 25 measured energies of small molecules on bare MgO, TiO₂ and ZnO, r²SCAN+rVV10 passed our check. It missed them by 0.12 eV on average (20% of their mean), always binding too strongly, and changes between like cases by 0.08 eV (23%). The other methods' errors in the energies were 9% in rev-vdW-DF2, 17% in RPBE-D3, 24% in HSE06-D3 and 19% in ωB97M-V. None of those adsorbates had Si, so this case counts as unchecked. In 76 adsorptions of molecules on silicon and, less often, its oxide and nitride, mostly weak ones, the mean differences from our values corrected to CCSD(T) were 8% (0.05 eV) for r²SCAN+rVV10, 10% for rev-vdW-DF2, 12% for ωB97M-V, 15% for RPBE-D3 and 17% for HSE06-D3. In 70 random cases, two searches that were at least as thorough as this one differed by over 0.05 eV in five (by up to 1.2 eV, or about 50%), and in a sixth only one of them found a minimum with the molecule whole. So a lower structure is missed in a few per cent or more. In 25 cases, 1.3 to 2 times the area moved the energy by 0.02 eV on average (1%), and 0.19 at most. In 27 cases on nine crystalline faces, a slab half as thick again moved it by 0.01 eV on average (1%) and 0.08 at most, but on rutile TiO₂(110) the thickness moved it by up to 0.3 eV (12%).", "adsorption_energy_eV": {"r²SCAN+rVV10": -2.15, "rev-vdW-DF2": -1.79, "RPBE-D3": -2.1, "HSE06-D3": -2.04, "ωB97M-V": -2.18}, "agreement": "The 5 functionals agree on the sign. They span 0.39 eV, or 18% of r²SCAN+rVV10's value.", "log10_of_the_desorption_rate_per_s": {"about": "Only an estimate, which takes the binding energy for the barrier. Its prefactor of 1e16 per second is assumed, and could be off by two or three powers of ten. Each 0.1 eV of error in the energy is about another, and r²SCAN+rVV10 mostly binds too strongly, so the true rate is probably higher, and may lie outside the range. A reaction may come first.", "150 °C": {"r²SCAN+rVV10": -10, "range_over_the_functionals": [-10, -5]}, "300 °C": {"r²SCAN+rVV10": -3, "range_over_the_functionals": [-3, 0]}}, "in_r²SCAN+rVV10": {"geometry": {"about": "A bond here is a distance within 0.4 Å of the sum of two covalent radii, or 0.3 Å with H.", "binding": "2 of its N are each bonded to 1 Zn of the surface.", "bonds_to_the_surface": {"adsorbate N (which had bonds to 2 C and 1 Si) to surface Zn (which had bonds to 3 O)": {"ang": [2.15, 2.15], "bond_index_ICOBI": [0.19, 0.19]}}, "height_of_its_lowest_N_over_the_outermost_O_ang": 2.12, "its_most_changed_bonds_free_and_adsorbed_ang": {"Si–N": [[1.724, 1.802], [1.724, 1.802]], "C–N": [[1.445, 1.49], [1.445, 1.49], [1.448, 1.489], [1.448, 1.489]], "Si–C": [[1.871, 1.848], [1.871, 1.869]]}, "largest_move_in_the_slab_but_for_H_ang": {"Zn": 0.37}, "shortest_distance_to_its_periodic_images_ang": 5.48}, "parts_of_the_energy_eV": {"straining_the_slab": 0.54, "straining_the_adsorbate": 0.66, "between_its_periodic_images_without_the_slab": 0.0, "joining_the_two_in_those_shapes": -3.35}, "rVV10's_term_within_the_whole_eV": -0.7, "bader_charges_e": {"net_on_the_adsorbate's_atoms": 0.19, "at_its_closest_bonds_before_and_after": {"adsorbate N (which had bonds to 2 C and 1 Si)": [-1.53, -1.46], "surface Zn (which had bonds to 3 O)": [1.25, 1.27]}}, "dipole_of_the_free_adsorbate_debye": 0.06, "shift_of_the_vacuum_level_on_adsorption_eV": -1.42, "other_relaxed_structures": [{"binding": "It is split into C4H12NSi (bonded to the surface's O) and C2H6N (bonded to the surface's Zn). Within the adsorbate 1 Si–N bond opened.", "energy_from_the_same_zero_eV": -1.46}], "structure": {"about": "In Å, from the slab's nearest atom, with z along the outward normal.", "cell_ang": [[12.903, 0.0, 0.0], [0.0, 10.392, 0.0], [0.0, 0.0, 30.0]], "adsorbate": ["Si -1.56 -1.08 2.86", "C -1.56 -0.59 4.66", "H -2.44 -1.02 5.16", "H -0.68 -1.01 5.16", "H -1.56 0.48 4.84", "C -1.57 -2.93 2.77", "H -2.41 -3.30 3.36", "H -0.65 -3.33 3.20", "H -1.67 -3.30 1.75", "C 0.32 0.91 2.69", "N -0.06 -0.41 2.11", "C 1.08 -1.35 2.33", "H 1.20 1.29 2.17", "H -0.47 1.63 2.54", "H 0.55 0.81 3.76", "H 1.99 -0.90 1.92", "H 0.90 -2.29 1.80", "H 1.25 -1.54 3.39", "C -4.19 -1.37 2.32", "N -3.06 -0.42 2.11", "C -3.46 0.89 2.69", "H -3.99 -2.31 1.81", "H -5.10 -0.93 1.91", "H -4.37 -1.55 3.39", "H -2.67 1.63 2.54", "H -3.69 0.79 3.76", "H -4.34 1.26 2.17"], "nearest_atoms_of_the_slab": ["Zn 0.00 0.00 0.00", "Zn -3.11 0.00 0.00", "O -3.16 -3.33 -0.03", "O 0.05 -3.33 -0.02", "O 0.05 1.89 -0.05", "O -3.16 1.89 -0.05", "Zn -1.55 -2.68 -0.88", "Zn 1.66 -2.67 -0.85", "Zn -4.77 -2.67 -0.85", "Zn 3.27 0.09 -0.38", "Zn -6.37 0.09 -0.38", "O -4.73 -0.71 -0.91", "O 1.62 -0.71 -0.91", "O -6.38 1.89 0.03", "O 3.28 1.89 0.03", "O 3.27 -3.28 0.01", "O -6.38 -3.28 0.01", "Zn -3.16 -5.14 -0.41", "Zn 1.66 2.47 -0.84", "Zn -4.77 2.47 -0.84", "Zn 0.06 -5.13 -0.41", "O -1.55 -0.73 -0.94", "Zn -1.55 2.45 -0.89", "O -1.55 -5.95 -1.00"]}}, "orbital_levels_from_the_vacuum_eV": {"about": "A thin slab's edges differ from a thick crystal's, and may be those of either face. An empty level within 1.2 eV of the vacuum is left out.", "r²SCAN+rVV10": {"clean_slab_over_the_whole_zone": {"highest_filled": -5.9, "lowest_empty": -4.64}, "free_adsorbate": {"highest_filled": -4.92}, "with_the_adsorbate_on_the_mesh": {"highest_filled": -4.5, "lowest_empty": -3.21, "shares_of_those_on_the_adsorbate": [0.0, 0.02]}}, "HSE06": {"clean_slab_over_the_whole_zone": {"highest_filled": -6.7, "lowest_empty": -4.16}, "free_adsorbate": {"highest_filled": -5.62}, "with_the_adsorbate_on_the_mesh": {"highest_filled": -5.34, "lowest_empty": -2.77, "shares_of_those_on_the_adsorbate": [0.0, 0.02]}}}, "runs_below": "They are those on the slab with its adsorbate, and any that ran out of memory. The references' had like inputs, and are left out with their warnings. The first steps were stopped after six on purpose, which the DFT code can call a failure.", "run_times": ["relaxations with a learned potential, and not DFT (155 atoms): 66 s on one shared H100.", "search for poses with the learned potential PET-MAD-S 1.6.0 and D3 (155 atoms): 1,384 s on 16 vCPUs (Intel Xeon).", "r²SCAN+rVV10 first steps from several poses in the DFT code, 3 runs (155 atoms): 175 to 828 s each on 8 vCPUs (AMD EPYC, Intel Xeon).", "r²SCAN+rVV10 relaxation, 2 runs (155 atoms): 49 to 298 s each on 8 vCPUs (AMD EPYC).", "r²SCAN+rVV10 single point (155 atoms): 240 s on 8 vCPUs (AMD EPYC).", "run in the DFT code that needed more memory, 3 runs: 106 to 806 s each on 8 vCPUs (AMD EPYC).", "r²SCAN+rVV10 single point, 2 runs (155 atoms): 180 to 402 s each on 16 vCPUs (Intel Xeon).", "rev-vdW-DF2 and RPBE single points (155 atoms): 88 s on 8 vCPUs (Intel Xeon).", "HSE06 single point (155 atoms): 613 s on 8 vCPUs (AMD EPYC).", "ωB97M-V single point (155 atoms): 1,569 s on 16 vCPUs (Intel Xeon)."]}